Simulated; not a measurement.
{"formula": "Na2Mn3Cl8", "space_group": "R-3m", "property": "electric field gradients and quadrupole couplings", "method": {"name": "r²SCAN+U (U = 1.7 eV on Mn)", "program": "dft", "known_error": "In our tests on 74 crystals, none a known magnet or with a U, 83 quadrupole couplings lay typically 10% from the measured ones, but small ones can be far off, and in four salts with nearly degenerate d orbitals Fe's Mössbauer splittings were mostly 1.6 to 3 times too large."}, "notes": ["The gradients are for atoms at rest. Vzz is the tensor's principal value of largest size. A coupling is the size of eQVzz/h, for the isotope's tabulated quadrupole moment Q (Stone, IAEA, INDC(NDS)-0833, 2021). A site's number counts its element's sites in the structure's order.", "The gradients are those of the magnetic state, whose order, uneven filling of the orbitals or slight distortion can give a site a gradient or an asymmetry that the structure's symmetry forbids. Where it makes a site's atoms differ, the largest is given. An NQR line leaves out the hyperfine field of that order, which would split it.", "The remaining notes are on the crystal's structure and ground state.", "In our tests on five chlorides and bromides, the gap in r²SCAN with a U was up to 1.5 eV too narrow.", "r²SCAN+U can choose the wrong magnetic order, or give one to a crystal that really has none."], "caution": "The crystal's structure or ground state is in some doubt; see the notes after the results.", "values": {"sites": {"Na": {"Vzz_1e21_V_per_m2": -0.48, "asymmetry": 0.0, "isotope": "23Na", "quadrupole_coupling_size_MHz": 1.2, "highest_NQR_line_MHz": 0.6}, "Mn": {"Vzz_1e21_V_per_m2": 0.98, "asymmetry": 0.64, "isotope": "55Mn", "quadrupole_coupling_size_MHz": 7.8, "highest_NQR_line_MHz": 2.19}, "Cl1": {"Vzz_1e21_V_per_m2": -2.37, "asymmetry": 0.0, "Vzz_axis": "along c", "isotope": "35Cl", "quadrupole_coupling_size_MHz": 4.69, "highest_NQR_line_MHz": 2.34}, "Cl2": {"Vzz_1e21_V_per_m2": -5.98, "asymmetry": 0.14, "Vzz_axis": "at 89° to its shortest bond (to Mn)", "isotope": "35Cl", "quadrupole_coupling_size_MHz": 11.8, "highest_NQR_line_MHz": 5.93}}}, "structure": {"cell": {"a": 7.46, "c": 19.616}, "sites": [["Na", "6c", 0, 0, 0.3418], ["Mn", "9d", 0.5, 0, 0.5], ["Cl", "6c", 0, 0, 0.0952], ["Cl", "18h", 0.1585, 0.8415, 0.2399]], "relaxed_in": "r²SCAN+U (U = 1.7 eV on Mn)", "starting_structure": "a measured one from the Crystallography Open Database"}, "ground_state": {"method": "r²SCAN+U", "program": "dft", "energy_above_hull_meV_per_atom": 1, "magnetic_order": "antiferromagnetic", "kind_of_order_is_decided_in_this_method": false}, "notes_on_the_results": {"notes": ["By Löwdin's projections, Cl1's p orbital along the axis of Vzz holds 1.90 electrons, and the two across it 1.87 each on average; Cl2's p orbital along the axis of Vzz holds 1.95 electrons, and the two across it 1.87 each on average. These counts move charge from anions to cations, so they compare only between sites with like neighbours, and to about 0.03 electron. In our tests an imbalance of under 0.2 electron followed the gradient poorly.", "The remaining notes are on the crystal's structure and ground state.", "The magnetic order is undecided, since the lowest states are too close to rank with confidence.", "The gap depends on the order: in r²SCAN+U and on the same k-points, another state, with a net moment of 15.0 μB per formula unit, has a gap that is 0.06 eV narrower."]}, "run_times": {"this_property": ["r²SCAN+U single point with electric field gradients (26 atoms, 64 k-points, spin-polarised): 19 s on 16 vCPUs (AMD EPYC).", "r²SCAN+U single point (26 atoms, 64 k-points, spin-polarised): 21 s on 16 vCPUs (AMD EPYC).", "Together these used 11 vCPU-minutes."]}}